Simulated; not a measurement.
{"formula": "GaTaO4", "space_group": "Pna2_1", "property": "lattice thermal conductivity", "of": {"temperature_K": 300}, "method": {"name": "the phonons' Boltzmann equation with three-phonon, four-phonon and isotope scattering, and wave-like tunnelling between branches, on forces from r²SCAN", "program": "The DFT code, phono3py 4.13 and FourPhonon 1.3, with our own scripts for the force constants", "known_error": "In our test of r²SCAN near 300 K on 44 crystals that are bonded in three dimensions, it lay typically 13% above single crystals' measured values and 50% above polycrystals', and one in ten was off by a factor of 2."}, "notes": ["The crystal is taken as perfectly ordered, and any mixing of its elements on one kind of site, as in a solid solution, would usually lower the conductivity, and greatly if their masses differ widely.", "The conductivity is a mean over directions, for the perfect lattice as it is at 0 K, whether or not that survives to this temperature.", "The force constants were fitted to the forces in 70 randomly displaced supercells, with Born charges found by perturbation theory with r²SCAN.", "The strongest bonds set the cubic forces' share, which says little of a loosely held atom.", "The carriers' medians are weighted by the heat that each mode carries, and that of the free path needn't be the product of the other two. These medians follow whichever modes still carry the heat, so more scattering can raise them.", "Branches are counted from the lowest at each wavevector.", "The phonons' mesh has 245 wavevectors, and a listed mode's share of the heat is that of all its equivalent wavevectors together. The modes nearest Γ also stand for the longer waves that the mesh misses, so their shares, and those of the lowest frequencies, depend on the mesh.", "Tunnelling between branches is in the conductivity, and is left out of the shares of the heat and of the medians.", "Wavevectors q are in the reciprocal axes of the conventional cell.", "The values leave out spin–orbit coupling.", "The remaining notes are on the crystal's structure and ground state.", "In a wide-gap oxide of Ti, V, Nb, Ta, Mo or W, the gap in r²SCAN is typically 0 to 15% below the measured edge of absorption, by our tests."], "caution": "The crystal's structure or ground state is in some doubt; see the notes after the results.", "values": {"conductivity_W_per_m_K": 4.3, "conductivity_by_axis_W_per_m_K": {"a": 3.2, "b": 4.7, "c": 4.9}, "isotopically_pure_conductivity_W_per_m_K": 4.3, "conductivity_in_100_nm_grains_W_per_m_K": 3.1, "conductivity_by_axis_within_one_100_nm_grain_W_per_m_K": {"a": 2.5, "b": 3.2, "c": 3.7}, "frequency_below_which_heat_is_carried_in_100_nm_grains_cm-1": {"50%": 77, "90%": 312}, "percent_of_heat_by_the_lowest_three_branches_in_100_nm_grains": 55, "lattice_thermal_diffusivity_mm2_per_s": 1.5, "isochoric_heat_capacity_MJ_per_m3_K": 2.89, "heat_carriers": {"median_free_path_nm": 32, "median_speed_km_per_s": 2.7, "median_lifetime_ps": 10, "percent_of_heat_capacity_that_carries_half_the_heat": 0.56}, "frequency_below_which_heat_is_carried_cm-1": {"50%": 60, "90%": 259}, "percent_of_heat_by_frequency_cm-1": {"0 to 50": 37, "50 to 100": 37, "100 to 150": 9, "150 to 200": 5, "200 to 250": 2, "250 to 300": 3, "300 to 350": 2, "350 to 400": 2, "over 400": 3}, "percent_of_heat_by_branch": {"1": 20, "2": 21, "3": 26, "4": 4, "5": 5, "6": 1, "7 to 72": 23}, "modes_that_carry_the_most_heat": [{"branch": 3, "at": "q = (0, 1/5, 0)", "equivalent_wavevectors": 2, "frequency_cm-1": 45, "speed_km_per_s": 6.1, "lifetime_ps": 38, "percent_of_heat": 7.5}, {"branch": 3, "at": "q = (0, 1/5, 1/7)", "equivalent_wavevectors": 4, "frequency_cm-1": 77, "speed_km_per_s": 5.6, "lifetime_ps": 12, "percent_of_heat": 4.6}, {"branch": 3, "at": "q = (0, 0, 1/7)", "equivalent_wavevectors": 2, "frequency_cm-1": 60, "speed_km_per_s": 5.6, "lifetime_ps": 17, "percent_of_heat": 4.3}, {"branch": 1, "at": "q = (1/7, 1/5, 0)", "equivalent_wavevectors": 4, "frequency_cm-1": 33, "speed_km_per_s": 2.7, "lifetime_ps": 47, "percent_of_heat": 3.9}, {"branch": 2, "at": "q = (0, 1/5, 0)", "equivalent_wavevectors": 2, "frequency_cm-1": 27, "speed_km_per_s": 3.6, "lifetime_ps": 48, "percent_of_heat": 3.3}, {"branch": 3, "at": "q = (1/7, 0, 0)", "equivalent_wavevectors": 2, "frequency_cm-1": 51, "speed_km_per_s": 5.8, "lifetime_ps": 14, "percent_of_heat": 3.1}, {"branch": 2, "at": "q = (0, 0, 1/7)", "equivalent_wavevectors": 2, "frequency_cm-1": 35, "speed_km_per_s": 3.4, "lifetime_ps": 32, "percent_of_heat": 2.9}, {"branch": 2, "at": "q = (1/7, 1/5, 1/7)", "equivalent_wavevectors": 8, "frequency_cm-1": 48, "speed_km_per_s": 2.9, "lifetime_ps": 13, "percent_of_heat": 2.3}], "heat_capacity_weighted_anharmonic_linewidth_percent_of_frequency": 2.4, "cubic_forces_at_classical_thermal_displacements_percent_of_harmonic": 14, "four_phonon_percent_of_heat_carrying_phonons_scattering": 6, "tunnelling_percent_of_conductivity": 14}, "structure": {"cell": {"a": 5.57, "b": 9.259, "c": 4.956}, "sites": [["Ga", "4a", 0.0677, 0.1208, 0], ["Ta", "4a", 0.0834, 0.6273, 0.0176], ["O", "4a", 0.1222, 0.2372, 0.3297], ["O", "4a", 0.1371, 0.5089, 0.675], ["O", "4a", 0.1389, 0.0131, 0.6716], ["O", "4a", 0.1463, 0.7412, 0.3314]], "relaxed_in": "r²SCAN", "starting_structure": "a calculated one from the Materials Project"}, "ground_state": {"method": "r²SCAN", "program": "dft", "energy_above_hull_meV_per_atom": 32, "magnetic_order": "none"}, "notes_on_the_results": {"notes": ["The conductivity would be 5% higher without four-phonon scattering, and unchanged in the relaxation-time approximation.", "Our own correction for the longest sound waves, which phono3py's mesh samples poorly, gives 16% of the conductivity.", "The grains' walls are taken to scatter every phonon. The conductivity in grains includes 0.61 W/(m K) of tunnelling, which was calculated again with the walls' scattering added to the modes' widths. The values by axis within one grain include tunnelling.", "Tunnelling isn't calculated again for the mean values without four-phonon scattering and with one isotope of each element, but is held at 0.61 W/(m K).", "By the fitted force constants, the lowest optical mode at Γ is 92 cm⁻¹, with 76% of its kinetic energy on Ta and 15% on Ga; and the lowest mode of the waves that double the cell, at q = (0, 1/2, 0), is 54 cm⁻¹, moving the atoms mostly along a, with 62% of its kinetic energy on Ta, 20% on Ga and 18% on O. A mode can be low because its atoms are heavy, so these shares needn't show which atom is held most loosely.", "A separate calculation of its harmonic spectrum, by frozen waves, found no imaginary mode at its own wavevectors.", "The remaining notes are on the crystal's structure and ground state.", "The crystal lies 32 meV per atom above another structure of this formula, one built by analogy with a form of InTaO₄, in space group P2/c."]}, "run_times": {"this_property": ["Drawing of randomly displaced supercells: 2 s on 4 vCPUs (AMD EPYC).", "r²SCAN single point, 74 runs: from 9 s (96 atoms, 4 k-points) to 69 s (120 atoms, 4 k-points) on 16 vCPUs (Intel Xeon), summing to 26 min.", "r²SCAN DFPT permittivity and Born charges with their ground state (24 atoms, 36 k-points, further k-points of its own for the field's response): 45 s on 16 vCPUs (Intel Xeon).", "phono3py and FourPhonon, phonon Boltzmann transport with three-phonon scattering and randomly sampled four-phonon processes, after a fit of force constants to given forces (24 atoms, 245 three-phonon q-points): 6.0 min on 16 vCPUs (AMD EPYC).", "Together these used 8.7 vCPU-hours."]}}